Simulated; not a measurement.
{"formula": "BaSr2(AsO4)2", "space_group": "R-3m", "property": "Seebeck coefficient against doping and temperature", "of": {"carriers": "holes"}, "method": {"name": "Boltzmann equation at a constant relaxation time, on r²SCAN's bands with spin–orbit coupling", "program": "The DFT code and BoltzTraP2 26.3.1", "known_error": "In our only tests with gaps over 1 eV in r²SCAN, on three oxides and TiCoSb, whose gaps reach 2.2 eV, it fell short of all 14 measured coefficients, typically by a third."}, "notes": ["BoltzTraP2 interpolated the bands from 89 k-points that symmetry leaves distinct, and misses further points near the edges by about 2 meV.", "Each mass is that of one parabolic band with as many holes and the same conductivity or Seebeck coefficient.", "The values without an axis are for grains of all orientations side by side.", "While one sign of carrier conducts, the coefficient depends on how the relaxation time changes with energy, and not on its length. The second set of values has scattering in proportion to the density of states, which in doped crystals missed measurements by more, nearly always falling short, and sometimes had the wrong sign.", "Doping only moves the Fermi level in the static crystal's bands, which is crude at 10²¹ per cm³. Phonon drag and polarons are left out, and whether the crystal can be so doped or so heated isn't calculated.", "The remaining notes are on the crystal's structure and ground state.", "The gap in r²SCAN is typically 20 to 30% too narrow, by our tests."], "caution": "Some of these results are doubtful; see the notes after them.", "values": {"net_doping_per_cm3": [1e+18, 1e+19, 1e+20, 1e+21], "seebeck_coefficient_microvolt_per_K": {"300 K": [770, 572, 376, 195], "600 K": [853, 654, 456, 260], "900 K": [892, 694, 496, 298]}, "seebeck_coefficient_with_scattering_by_density_of_states_microvolt_per_K": {"300 K": [661, 463, 268, 100], "600 K": [790, 591, 394, 205], "900 K": [850, 652, 454, 260]}, "seebeck_coefficient_by_axis_microvolt_per_K": {"a": {"300 K": [798, 600, 404, 220], "600 K": [874, 676, 478, 281], "900 K": [912, 714, 516, 318]}, "c": {"300 K": [750, 552, 356, 174], "600 K": [830, 632, 433, 237], "900 K": [865, 667, 469, 270]}}, "conductivity_over_relaxation_time_1e18_per_ohm_m_s": {"300 K": [0.0051, 0.05, 0.49, 4.3], "600 K": [0.003, 0.03, 0.3, 2.9], "900 K": [0.0023, 0.023, 0.23, 2.2]}, "conductivity_over_relaxation_time_by_axis_1e18_per_ohm_m_s": {"a": {"300 K": [0.0032, 0.032, 0.31, 2.9], "600 K": [0.0023, 0.023, 0.23, 2.3], "900 K": [0.002, 0.02, 0.2, 1.9]}, "c": {"300 K": [0.0088, 0.088, 0.86, 7.0], "600 K": [0.0045, 0.045, 0.44, 4.1], "900 K": [0.003, 0.03, 0.3, 2.9]}}, "fermi_level_below_the_valence_band_top_eV": {"300 K": [-0.16, -0.1, -0.04, 0.02], "600 K": [-0.4, -0.28, -0.16, -0.04], "900 K": [-0.65, -0.48, -0.3, -0.11]}, "conductivity_mass_in_electron_masses": {"300 K": [5.6, 5.6, 5.7, 6.6], "600 K": [9.2, 9.3, 9.3, 9.8], "900 K": [12, 12, 12, 13]}, "seebeck_mass_in_electron_masses": {"300 K": [8.5, 8.5, 8.6, 9.2], "600 K": [8.1, 8.1, 8.1, 8.0], "900 K": [7.3, 7.3, 7.3, 7.2]}, "highest_power_factor_over_relaxation_time_1e10_W_per_m_K2_s": {"300 K": 16, "600 K": 19, "900 K": 20}, "doping_at_that_power_factor_per_cm3": {"300 K": 1e+21, "600 K": 1e+21, "900 K": 1e+21}, "seebeck_coefficient_at_that_power_factor_microvolt_per_K": {"300 K": 195, "600 K": 260, "900 K": 298}, "gap_of_these_bands_eV": 4.97}, "structure": {"cell": {"a": 5.638, "c": 20.449}, "sites": [["Ba", "3a", 0, 0, 0], ["Sr", "6c", 0, 0, 0.2048], ["As", "6c", 0, 0, 0.4092], ["O", "6c", 0, 0, 0.3265], ["O", "18h", 0.1629, 0.8371, 0.5625]], "relaxed_in": "r²SCAN", "starting_structure": "a calculated one, made by putting other elements into a structure from the Materials Project or the Crystallography Open Database and relaxing it with the learned potential PET-OMat"}, "ground_state": {"method": "r²SCAN", "program": "dft", "energy_above_hull_meV_per_atom": 10, "magnetic_order": "none"}, "notes_on_the_results": {"notes": ["The holes are so heavy that they may hop rather than move in bands, which the calculation assumes.", "The bands have a gap of 4.97 eV, against a gap of 4.98 eV without spin–orbit coupling.", "Within 0.3 eV of their top, the valence bands have maxima at the zone-boundary point k = (0, 0, 1.5) (one valley, shared by 2 bands), at the zone-boundary point k = (0.5, 0, 0.5) (one valley, 0.06 eV lower), at the zone-boundary point k = (0, 0, 1.5) (one valley, 0.09 eV lower) and at the zone-boundary point k = (0, 0, 1.5) (one valley, 0.28 eV lower). Here k is in the reciprocal axes of the conventional cell. Valleys with a barrier of under 15 meV between them count as one.", "The highest power factor is sought among the dopings of 10¹⁷ to 10²¹ per cm³ that give the coefficient the carriers' own sign, and leave the Fermi level within 0.5 eV of the gap. At 300, 600 and 900 K it is still rising at one of those limits."]}, "run_times": {"this_property": ["r²SCAN+SOC single point with band energies, 3 runs (13 atoms, 4×4×4 k-mesh): from 11 s (bands at 32 k-points) to 24 s (bands at 75 k-points) on 16 vCPUs (AMD EPYC), summing to 47 s.", "BoltzTraP2, band interpolation and Boltzmann transport (13 atoms, 12 bands, 89 irreducible k-points): 7 s on 4 vCPUs (Intel Xeon).", "BoltzTraP2, band interpolation and search for valleys (13 atoms, 12 bands, 89 irreducible k-points): 3 s on 4 vCPUs (Intel Xeon).", "Together these used 13 vCPU-minutes."]}}